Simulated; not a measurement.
{"formula": "Ca2Pd2Pt6P", "space_group": "Amm2", "property": "orbital make-up of the electronic states", "method": {"name": "r²SCAN, with Löwdin's projections of the states", "program": "our DFT code", "known_error": "In our tests on 61 crystals, our DFT code and VASP agreed within 0.05 eV on a centre and 1 point on a share nine times in ten, but another choice of orbitals often changes a share by 10 to 60% of itself, and typically moves a centre by 0.1 eV, or by 0.3 for an early metal's d and 0.7 for a metal's p."}, "notes": ["Our DFT code projects the states on free atoms' orbitals, made orthogonal by Löwdin's method, and our own script averages over energy, so counts and shares are approximate.", "A shell's centre is the mean energy of the middle 80% of its filled states, over all its element's atoms, and its marks are the means around their 10% and 90% points. Its count includes its share of the bonds, so a formally empty shell has one too.", "Energies are from the Fermi level, and states are counted down to −12 eV, or −17 for P 3p. A shell may have gaps between its marks, so its centre is a mean and needn't be a level. Weight in a distant band can pull a mark far out, and the centre too.", "Densities of states are of both spins, and are converged to about 5%, except beside narrow peaks and in dips. Those at the Fermi level are averaged over about 0.1 eV, so beside a steep edge they take in its tail.", "The rest of the states lies in shells that aren't named, such as most elements' outer s, or in no orbital, as between the atoms. Most metals' empty p shells aren't projected on, so their neighbours' counts and shares take in part of that weight.", "The empty d shell of Ca is projected on for the shares, and not for the counts.", "The d shell of Ca is wide enough to take in part of the neighbours' states, so its weight at the Fermi level can be too high.", "These states are calculated without spin–orbit coupling, which would split Pt 5d."], "structure": {"cell": {"a": 4.249, "b": 17.417, "c": 5.349}, "sites": [["Ca", "4d", 0, 0.1221, 0], ["Pd", "4e", 0.5, 0.1097, 0.5016], ["Pt", "2a", 0, 0, 0.5172], ["Pt", "2b", 0.5, 0, 0.1346], ["Pt", "4d", 0, 0.2027, 0.4979], ["Pt", "4e", 0.5, 0.2478, 0.241], ["P", "2b", 0.5, 0, 0.7256]], "relaxed_in": "r²SCAN", "starting_structure": "a calculated one, made by putting other elements into a structure from the Materials Project or the Crystallography Open Database and relaxing it with the learned potential PET-OMat"}, "values": {"filled_shells": {"Pd 4d": {"electrons_per_atom": 9.2, "centre_eV": -3.29, "lower_mark_eV": -5.4, "upper_mark_eV": -1.3}, "Pt 5d": {"electrons_per_atom": 9.1, "centre_eV": -3.11, "lower_mark_eV": -5.5, "upper_mark_eV": -1.0}, "P 3p": {"electrons_per_atom": 3.5, "centre_eV": -5.35, "lower_mark_eV": -7.3, "upper_mark_eV": -1.2}}, "states_at_the_fermi_level_per_eV_per_atom": 0.4, "mean_states_per_eV_per_atom_in_ranges_from_the_fermi_level": {"−1.5 to 0 eV": 0.91, "−0.3 to 0 eV": 0.49, "0 to 0.3 eV": 0.43, "0 to 1.5 eV": 0.39}, "shares_at_the_fermi_level_percent": {"Pt 5d": 56, "Pd 4d": 14, "P 3p": 6, "Ca 3d": 4, "the rest": 20}, "states_at_the_fermi_level_per_eV_per_atom_of_its_element": {"Ca 3d": 0.095, "Pd 4d": 0.31, "Pt 5d": 0.42, "P 3p": 0.25}}, "ground_state": {"method": "r²SCAN", "program": "our DFT code", "energy_above_hull_meV_per_atom": 42, "magnetic_order": "none"}, "notes_on_the_results": {"notes": ["Within 1.5 eV of the Fermi level the density of states, per eV and atom and averaged over about 0.1 eV, is highest (1.63) at −1.45 eV. Within 1.5 eV of the Fermi level it is lowest (0.34) at +0.60 eV."]}, "run_times": {"this_property": ["Our DFT code, r²SCAN single point with density of states, 2 runs (11 atoms, 441 k-points, 2,704-point k-mesh for the density of states): 1.7 min each on 16 vCPUs (AMD EPYC).", "Of these, the runs added for the analysis of the shells (methods run: r²SCAN) used 27 vCPU-minutes.", "Of these, the runs added for the analysis of the Fermi level (methods run: r²SCAN) used 27 vCPU-minutes.", "A calculation may also rest on runs that weren't added for it."]}}